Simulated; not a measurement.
{"formula": "ScZn2Ga3", "space_group": "Cmmm", "property": "electric field gradients and quadrupole couplings", "method": {"name": "r²SCAN", "program": "dft", "known_error": "In our tests on 74 crystals, 83 quadrupole couplings of various elements lay typically 10% from the measured ones, and within 25% four times in five, though small ones can be far off."}, "notes": ["The gradients are for atoms at rest. Vzz is the tensor's principal value of largest size. A coupling is the size of eQVzz/h, for the isotope's tabulated quadrupole moment Q (Stone, IAEA, INDC(NDS)-0833, 2021). A site's number counts its element's sites in the structure's order."], "caution": "Some of these results are doubtful; see the notes after them.", "structure": {"cell": {"a": 4.002, "b": 12.244, "c": 3.983}, "sites": [["Sc", "2a", 0, 0, 0], ["Zn", "4i", 0, 0.3242, 0], ["Ga", "2c", 0.5, 0, 0.5], ["Ga", "4j", 0, 0.1704, 0.5]], "relaxed_in": "r²SCAN", "starting_structure": "a calculated one from the Alexandria database"}, "values": {"sites": {"Sc": {"Vzz_1e21_V_per_m2": -0.51, "asymmetry": 0.51, "isotope": "45Sc", "quadrupole_coupling_size_MHz": 2.73, "highest_NQR_line_MHz": 0.57}, "Zn": {"Vzz_1e21_V_per_m2": 0.76, "asymmetry": 0.42, "isotope": "67Zn", "quadrupole_coupling_size_MHz": 2.25, "highest_NQR_line_MHz": 0.652}, "Ga1": {"Vzz_1e21_V_per_m2": 9.05, "asymmetry": 0.29, "Vzz_axis": "along b", "isotope": "69Ga", "quadrupole_coupling_size_MHz": 37.4, "highest_NQR_line_MHz": 19.0}, "Ga2": {"Vzz_1e21_V_per_m2": 3.83, "asymmetry": 0.5, "Vzz_axis": "along a", "isotope": "69Ga", "quadrupole_coupling_size_MHz": 15.8, "highest_NQR_line_MHz": 8.23}}}, "ground_state": {"method": "r²SCAN", "program": "dft", "energy_above_hull_meV_per_atom": 60, "magnetic_order": "none"}, "notes_on_the_results": {"notes": ["By Löwdin's projections, Ga1's p orbital along the axis of Vzz holds 0.66 electrons, and the two across it 0.87 each on average; Ga2's p orbital along the axis of Vzz holds 0.79 electrons, and the two across it 0.94 each on average. These counts move charge from anions to cations, so they compare only between sites with like neighbours, and to about 0.03 electron. In our tests such counts followed large changes of a gradient, but not always those of about 10%.", "At Sc and Zn, a coarser mesh of k-points may change the gradient by up to a quarter, or by 0.04 × 10²¹ V/m² where it is small."]}, "run_times": {"this_property": ["r²SCAN single point with electric field gradients (6 atoms, 4,200 k-points): 17 s on 16 vCPUs (AMD EPYC).", "r²SCAN single point with electric field gradients (6 atoms, 1,920 k-points): 32 s on 4 vCPUs (AMD EPYC).", "r²SCAN single point (6 atoms, 864 k-points): 21 s on 4 vCPUs (AMD EPYC).", "Together these used 8.1 vCPU-minutes."]}}